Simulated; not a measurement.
{"formula": "Fr3Mn2I8", "space_group": "R-3m", "property": "lattice thermal conductivity", "of": {"temperature_K": 600}, "method": {"name": "the phonons' Boltzmann equation by relaxation times, with three-phonon and isotope scattering but none by electrons or spins, and wave-like tunnelling between branches, on forces from r²SCAN+U+rVV10", "program": "The DFT code and phono3py 4.13, with our own scripts for the force constants", "known_error": "In our tests near 300 K, some in PBEsol, crystals that were too anharmonic for this method or had imaginary modes came out at 0.3 to 4 times the measured value."}, "notes": ["The crystal is taken as perfectly ordered, and any mixing of its elements on one kind of site, as in a solid solution, would usually lower the conductivity, and greatly if their masses differ widely.", "An element's sites are numbered in the order in which the structure lists them.", "The supercells' electrons are smeared by 0.2 eV, which weakens any anomaly that comes from the Fermi surface.", "Fr is taken as one isotope, and the defects that radioactive decay leaves in a real crystal, which lower its conductivity, are left out.", "Wavevectors q are in the reciprocal axes of the conventional cell.", "The vibrations are calculated without spin–orbit coupling, which can shift them with such heavy atoms.", "The remaining notes are on the crystal's structure and ground state.", "Nearly all the compounds of Fr from which the hull is built are copies of like elements' compounds, so a missing competing phase is likelier than usual.", "r²SCAN+U+rVV10 can choose the wrong magnetic order, or give one to a crystal that really has none."], "caution": "Some of these results are doubtful; see the notes after them.", "values": {"conductivity_W_per_m_K": null}, "structure": {"cell": {"a": 8.065, "c": 32.616}, "sites": [["Fr", "3a", 0, 0, 0], ["Fr", "6c", 0, 0, 0.2067], ["Mn", "6c", 0, 0, 0.4035], ["I", "6c", 0, 0, 0.3222], ["I", "18h", 0.1597, 0.8403, 0.1045]], "relaxed_in": "r²SCAN+U+rVV10 (U = 1.7 eV on Mn)", "starting_structure": "a guess, made by putting other elements into another crystal's structure, with its cell estimated from like compounds, by learned potentials and a fit to DFT's volumes"}, "ground_state": {"method": "r²SCAN+U+rVV10", "program": "dft", "energy_above_hull_meV_per_atom": 78, "magnetic_order": "ferromagnetic", "kind_of_order_is_decided_in_this_method": false}, "notes_on_the_results": {"notes": ["The conductivity isn't settled, since the fitted force constants give imaginary phonons, among them one of 13i cm⁻¹ at q = (0, 0, 3/2) (in the Brillouin zone of R-3m), moving the atoms mostly perpendicular to c, with 65% of its kinetic energy on I (49% on I1 and 16% on I2) and 35% on Fr (32% on Fr1), so the crystal may be unstable at 0 K in this method, though the error from the fit or the k-points can be as large in a soft mode.", "With the imaginary modes simply left out, phono3py gives 0.13 W/(m K) at 600 K, as a mean over directions, with principal values from 0.13 to 0.14. That is by relaxation times and tunnelling, and without four-phonon scattering. It may be far off, and counts as no value. In our test in DFT, five real crystals with modes of up to 110i cm⁻¹ came out at 0.3 to 1.9 times their measured conductivities.", "The forces are those of the ferromagnetic state that was calculated, at 0 K. Heat that the spins carry is left out, and so is their scattering of phonons. That scattering would lower the lattice's part, above all where the spins are disordered. In r²SCAN+U+rVV10 the crystal has no gap, or one of under 0.1 eV. Heat that electrons carry, which is most of a good metal's, is left out, and so is their scattering of phonons. In our test, InAs, InSb and black phosphorus, whose calculated gaps are under 0.1 eV, came within 13% of their measured conductivities. Cu, TiC and θ-TaN came within 15% of the lattice's part in published calculations that have that scattering, but W was 4 times as high. Al was about 2 to 3.5 times as high as published even without it. TiN, HfN, TaC and NbC, which were checked for their high values, were 4 to 9 times as high as published lattice parts.", "Its harmonic spectrum, by frozen waves, leaves it unsettled whether any mode is imaginary. The lowest came out at 13i cm⁻¹ at q = (0, 0, 3/2).", "The remaining notes are on the crystal's structure and ground state.", "The magnetic order is undecided, since the lowest states are too close to rank with confidence.", "The Mn ions lie on a symmetry axis and, by a rough count from the net moment, may have their d level partly filled. Uniform strains that split it led to no clearly lower state, but no run started from a Jahn–Teller distortion that alternates from ion to ion. So r²SCAN+U+rVV10 could have missed a gap that needs such a distortion, or an order of the orbitals or charges.", "The crystal comes out as a metal with its U, which suits insulators: a U favours moments, and an order of charges or orbitals that would open a gap can be missed.", "Spin–orbit coupling takes the ground state's density of states at the Fermi level from 0.54 to 0.41 per eV per atom."]}, "run_times": {"this_property": ["Drawing of randomly displaced supercells: 1 s on 4 vCPUs (AMD EPYC).", "r²SCAN+U+rVV10 single point, 68 runs (spin-polarised): from 6.6 min (52 atoms, 2×2×2 k-mesh) to 87 min (65 atoms, 12 k-points) on 32 vCPUs (Intel Xeon), summing to 22 h.", "r²SCAN+U+rVV10 single point, 24 runs (spin-polarised): from 6.9 min (39 atoms, 12 k-points) to 27 min (52 atoms, 6 k-points) on 16 vCPUs, summing to 6.1 h.", "phono3py, harmonic phonons, after a fit of force constants to given forces (13 atoms, 729 q-points): 33 s on 16 vCPUs (Intel Xeon).", "phono3py, phonon Boltzmann transport by relaxation times with three-phonon scattering, after a fit of force constants to given forces (13 atoms, 729 q-points): 2.2 min on 16 vCPUs (Intel Xeon).", "Together these used 792 vCPU-hours."]}}